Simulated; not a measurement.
{"formula": "Cs3ThPu2Se6", "space_group": "C2/m", "property": "orbital make-up of the electronic states", "method": {"name": "r²SCAN+rVV10, with Löwdin's projections of the states", "program": "our DFT code", "known_error": "In our tests on 61 crystals, our DFT code and VASP agreed within 0.05 eV on a centre and 1 point on a share nine times in ten, but another choice of orbitals often changes a share by 10 to 60% of itself, and typically moves a centre by 0.1 eV, or by 0.3 for an early metal's d and 0.7 for a metal's p."}, "notes": ["Our DFT code projects the states on free atoms' orbitals, made orthogonal by Löwdin's method, and our own script averages over energy, so counts and shares are approximate.", "A shell's centre is the mean energy of the middle 80% of its filled states, over all its element's atoms, and its marks are the means around their 10% and 90% points. Its count includes its share of the bonds, so a formally empty shell has one too.", "Energies are from the Fermi level, and states are counted down to −12 eV, or −17 for Cs 5p, Th 6d, Pu 6d and Se 4p. A shell may have gaps between its marks, so its centre is a mean and needn't be a level. Weight in a distant band can pull a mark far out, and the centre too.", "In reality the 5f states of Pu are much changed by spin–orbit coupling and by correlation, which are left out, so their figures are only a rough guide.", "Densities of states are of both spins, and are converged to about 5%, except beside narrow peaks and in dips. Those at the Fermi level are averaged over about 0.1 eV, so beside a steep edge they take in its tail.", "The empty d shell of Cs isn't projected on, though those of Ca, Sr and Ba are. So the other atoms' figures take in part of that weight, and can read up to about a fifth higher than they would beside one of those three.", "The rest of the states lies in shells that aren't named, such as most elements' outer s, or in no orbital, as between the atoms. Most metals' empty p shells aren't projected on, so their neighbours' counts and shares take in part of that weight.", "The d shells of Th and Pu are wide enough to take in part of the neighbours' states, so their weight in the filled states and at the Fermi level can be too high.", "The f shell of Th is empty in the free atom, so its count is mixed in from other states, and its weight in the filled states and at the Fermi level depends much on the projection.", "These states are calculated without spin–orbit coupling, which would split Cs 5p, Se 4p, Th 5f and Th 6d.", "The remaining notes are on the crystal's structure and ground state.", "A partly filled 5f shell has several states in r²SCAN, and a calculation can end in one that is up to 0.1 eV per atom above the lowest, with another gap and another ranking of the magnetic orders. In our tests, r²SCAN's volumes for metals with moments on plutonium ran from 6% too small to 10% too large.", "The ground state's moments on plutonium are the spins alone, without the orbital moments that spin–orbit coupling brings. The real moments on plutonium, and their order, may be quite different, and in many such metals they vanish.", "r²SCAN+rVV10 can give a metal moments that are too large, or that the real one lacks, and can choose the wrong order."], "caution": "The crystal's structure or ground state is in some doubt; see the notes after the results.", "values": {"filled_shells": {"Cs 5p": {"electrons_per_atom": 6.0, "centre_eV": -10.35, "lower_mark_eV": -10.7, "upper_mark_eV": -10.2}, "Th 6d": {"electrons_per_atom": 2.3, "centre_eV": null, "lower_mark_eV": null, "upper_mark_eV": -2.8}, "Th 5f": {"electrons_per_atom": 0.6, "centre_eV": -3.06, "lower_mark_eV": -3.9, "upper_mark_eV": -1.8}, "Pu 6d": {"electrons_per_atom": 1.8, "centre_eV": null, "lower_mark_eV": null, "upper_mark_eV": -3.0}, "Pu 5f": {"electrons_per_atom": 5.6, "centre_eV": -0.92, "lower_mark_eV": -2.0, "upper_mark_eV": -0.3}, "Se 4p": {"electrons_per_atom": 4.7, "centre_eV": -3.59, "lower_mark_eV": -4.6, "upper_mark_eV": -2.9}}, "states_at_the_fermi_level_per_eV_per_atom": 0.75, "mean_states_per_eV_per_atom_in_ranges_from_the_fermi_level": {"−1.5 to 0 eV": 0.62, "−0.3 to 0 eV": 0.3, "0 to 0.3 eV": 0.41, "0 to 1.5 eV": 0.87}, "shares_at_the_fermi_level_percent": {"Pu 5f": 83, "Pu 6d": 5, "Th 6d": 5, "Se 4p": 2, "Th 5f": 1, "the rest": 4}, "states_at_the_fermi_level_per_eV_per_atom_of_its_element": {"Th 6d": 0.42, "Th 5f": 0.12, "Pu 6d": 0.23, "Pu 5f": 3.76, "Se 4p": 0.035}}, "structure": {"cell": {"a": 7.532, "b": 13.104, "c": 8.688, "beta": 106.89}, "sites": [["Cs", "2a", 0, 0, 0], ["Cs", "4g", 0, 0.331, 0], ["Th", "2d", 0, 0.5, 0.5], ["Pu", "4h", 0, 0.1665, 0.5], ["Se", "4i", 0.2356, 0, 0.6912], ["Se", "8j", 0.2268, 0.3365, 0.6905]], "relaxed_in": "r²SCAN+rVV10", "starting_structure": "a calculated one from the Alexandria database"}, "ground_state": {"method": "r²SCAN+rVV10", "program": "our DFT code", "energy_above_hull_meV_per_atom": 0, "magnetic_order": "ferromagnetic", "kind_of_order_is_decided_in_this_method": false}, "notes_on_the_results": {"notes": ["Part of Th 6d lies far down, among the s bands, which pull its lower mark down to −12.6 eV, and can pull its centre too, which comes out at −4.81 eV, so neither is given as a value.", "Part of Pu 6d lies far down, among the s bands, which pull its lower mark down to −13.7 eV, and can pull its centre too, which comes out at −5.39 eV, so neither is given as a value.", "Within 1.5 eV of the Fermi level the density of states, per eV and atom and averaged over about 0.1 eV, is highest (3.09) at the upper end of that range. Unaveraged, it is under 0.002, as in a gap or a very light band, from about −0.48 to −0.13 eV.", "The remaining notes are on the crystal's structure and ground state.", "The magnetic order is undecided, since the states that were compared may fill their orbitals differently.", "The ground state's Fermi level lies about 0.1 eV above a gap of about 0.3 eV, with 1 electron between them for every 12 atoms. DFT can miss strong correlation in the 5f bands of plutonium, so the real states at the Fermi level may be quite different."]}, "run_times": {"this_property": ["Our DFT code, r²SCAN+rVV10 single point with density of states (12 atoms, 180 k-points, 968-point k-mesh for the density of states, spin-polarised): 17 min on 16 vCPUs (Intel Xeon)."]}}